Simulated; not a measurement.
{"formula": "BaZnOS", "space_group": "Cmcm", "property": "the band gap in LAK, TASK, mTASK or HLE17, semilocal stand-ins for a hybrid", "method": {"name": "a meta-GGA made for gaps, starting from the crystal as relaxed in r²SCAN", "program": "VASP 6.6.1", "settings": {"functional": "LAK"}, "run_in": "LAK", "in_general": "Each meta-GGA is self-consistent on the ground state's structure and magnetic order, without spin–orbit coupling. In our tests against measured gaps, mean errors for s–p semiconductors and wide-gap insulators were: TASK +0.1 and −0.5 eV, mTASK +0.4 and +0.5, LAK −0.2 and −2.4, HLE17 −0.3 and −1.7, and r²SCAN −0.6 and −2.5. All were low for oxides with empty d shells, and TASK averaged −0.7 in oxides and fluorides. VASP gives the levels, and our own scripts find the band edges. Any check in GPAW calls Libxc through a wrapper of our own for LAK and HLE17, and makes some of its PAW files afresh."}, "structure": {"cell": {"a": 3.954, "b": 12.904, "c": 6.124}, "sites": [["Ba", "4c", 0, 0.3926, 0.25], ["Zn", "4c", 0, 0.0971, 0.25], ["O", "4a", 0, 0, 0], ["S", "4c", 0, 0.6918, 0.25]], "relaxed_in": "r²SCAN", "starting_structure": "a measured one from the Crystallography Open Database"}, "values": {"band_gap_in_LAK_in_eV": 2.9, "excess_of_the_least_direct_gap_over_the_band_gap_in_LAK_in_eV": 0.43}, "notes_on_the_results": {"notes": ["Band gap in LAK, by VASP, on the structure that r²SCAN gave: 2.90 eV, indirect, from Γ to the zone-boundary point k = (0, 1, 0). The least direct gap is 3.33 eV, at a point near k = (0, 0.72, 0). Here k is in the reciprocal axes of the conventional cell.", "Band gap in r²SCAN itself, by our DFT code in the ground state: 2.69 eV, indirect, from Γ to the zone-boundary point k = (0, 1, 0)."]}, "run_times": {"this_calculation": ["VASP, LAK ground state and band-edge search (8 atoms, 60 k-points): 2.4 min on 16 vCPUs (AMD EPYC)."]}}